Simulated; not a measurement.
{"what": "The passage of one Li atom through graphene with a divacancy rebuilt as three pentagons and three heptagons.", "series": ["Metals through graphene with a divacancy rebuilt as three pentagons and three heptagons (the metal changes)", "Li through openings in graphene (the opening changes)"], "method": "Plane-wave PAW DFT in our DFT code, with a smooth cutoff about 390 eV, Gaussian smearing of 0.05 eV, a dipole correction and a search for lower electronic states at each minimum and top. Structures, and every value that names no other method, are from r²SCAN+rVV10 on a shifted 2×2 k-mesh, at its own lattice constant. The values of HSE06+rVV10, rev-vdW-DF2, RPBE are single points at those structures, and not their own minima or saddles. HSE06's rVV10 has our DFT code's own fitted damping. RPBE has no dispersion. Each value under energies includes the change that r²SCAN+rVV10 gave on a shifted 4×4 k-mesh. The periodic cell is neutral, with one guest, and the sheet free-standing, with no substrate, metal film or field. Energies are static, with no zero-point or thermal terms, and with collinear spin and no spin–orbit coupling.", "search": "The learned potential PET-MAD-S 1.6 proposed the structures: it dropped the atom on up to ten spots of each face (or of one, where they're alike) and put it at 16 random places in the sheet, all within 2.3 Å of the defect's middle, and relaxed 4 ways through, of which 1 had its minima relaxed in DFT. The minima and tops given here were then relaxed in r²SCAN+rVV10, with every atom free and the cell fixed, the tops by a climbing elastic band. The atom was also dropped into the widest channel in r²SCAN+rVV10 itself. The path is the lowest over all those hops, which may be joined through copies by symmetry. Hops that looked far lower than the highest weren't climbed. No path was tried on which the atom stays behind in place of one of the sheet's, so a lower route may exist. The landings and the path were chosen on the coarser k-mesh. In choosing the deepest minimum, one more within 0.15 eV of the lowest was also compared on the finer one.", "lab_check": "The barriers are unchecked, as we found no measured one for a metal's passage through a known opening. Against related measurements, mostly on supported sheets or bulk crystals, r²SCAN+rVV10 missed two of our marks. Taking a top under the free atom's energy plus 0.3 eV as passable, it gave 4 of 5 reported outcomes (3 of them inferred with DFT's help), but not the only one that was blocked, Au at bilayer silica. For K on graphene it gave a binding 46% (0.46 eV) stronger, and a height just over 7% lower, than those on graphite, against marks of 25% and 7%. It met our marks on 6 bond lengths in graphene's holes (1.2% off on average; 4 are EXAFS fits of N-doped carbon powders) and on adatoms' sites and magnetism (5 of 6 right, but not Co's site).", "known_errors": "The search can miss a lower path or minimum. A second one, with other random starts and twice the effort, moved 5 of 58 random cases' barriers by over 0.1 eV: one down by 0.4 eV (53%), and four up by 8 to 14%. Another learned potential led DFT to a barrier over 0.1 eV lower in 2 of 27 (by 4 to 5%), and to such a deeper minimum in 1 of 28 (by 7% of its binding). Cells about twice as large moved 10 barriers by 0.05 eV on average (1.5% of their mean, but 45% of the smallest), and their binding energies by up to 7%, though the cases that depend most on the k-mesh weren't among them. In 4 cases VASP, on the same structures, differed by up to 0.02 eV in the barrier (at most 8%) and up to 0.13 eV in the binding energy (29% of that one).", "definitions": "A minimum counts if the guest has pulled none of the sheet's atoms from its place and lies within 3.1 Å of the defect's axis, or else only where no other was found. A landing is the lowest such one that an atom dropped from that side relaxed into, which can lie within the sheet, or at which the proposed paths stopped at over 0.5 Å from the middle on that side, if the way from there has the same top. A barrier is the path's top over that landing, so it leaves out the energy to get away again afterwards. The binding energy is the free atom's and the empty sheet's, less that of the deepest minimum that counts, which needn't lie on the path. A height is over the sheet's middle plane, as that lies about the atom. The solid metal is bcc Li.", "empty_sheet": {"cell": "C70", "unstrained_lattice_constant_A": 2.455, "faces_are_alike": true, "widest_straight_channel_radius_to_the_nuclei_A": 1.59, "buckling_A": 0.01, "cell_moment_muB": {"r²SCAN+rVV10": 0.0, "HSE06+rVV10": 0.0, "rev-vdW-DF2": 0.0, "RPBE": 0.0}, "about_the_moments": "On the finer k-mesh r²SCAN+rVV10 gives the cell 0.72 μB, so these moments, and the splitting of any levels, come partly from the coarser one.", "work_function_of_the_upper_face_eV": 4.74, "about": "This is the lowest form that was found from starts near the plain cut. One whose atoms have hopped to other sites could be lower."}, "free_atom_moment_muB": {"r²SCAN+rVV10": 1.0, "HSE06+rVV10": 1.0, "rev-vdW-DF2": 1.0, "RPBE": 1.0}, "energies": {"barrier_from_above_eV": {"r²SCAN+rVV10": 2.83, "HSE06+rVV10": 2.8, "rev-vdW-DF2": 2.86, "RPBE": 2.95}, "binding_energy_eV": {"r²SCAN+rVV10": 2.66, "HSE06+rVV10": 2.73, "rev-vdW-DF2": 2.49, "RPBE": 2.22}, "top_over_the_free_atom_eV": {"r²SCAN+rVV10": 0.17, "HSE06+rVV10": 0.08, "rev-vdW-DF2": 0.37, "RPBE": 0.74}, "deepest_minimum_over_the_solid_metal_eV": {"r²SCAN+rVV10": -1.04}, "top_over_the_solid_metal_eV": {"r²SCAN+rVV10": 1.79}, "deepest_minimum_over_an_adatom_on_the_perfect_sheet_eV": {"r²SCAN+rVV10": -1.27, "HSE06+rVV10": -1.4, "rev-vdW-DF2": -1.18, "RPBE": -1.19}, "top_over_an_adatom_on_the_perfect_sheet_eV": {"r²SCAN+rVV10": 1.56, "HSE06+rVV10": 1.4, "rev-vdW-DF2": 1.68, "RPBE": 1.77}}, "agreement": {"barrier_from_above": "The 4 functionals span 0.15 eV (5% of r²SCAN+rVV10's value), and agree on the sign.", "binding_energy": "The 4 functionals span 0.51 eV (19% of r²SCAN+rVV10's value), and agree on the sign.", "top_over_the_free_atom": "The 4 functionals span 0.66 eV (388% of r²SCAN+rVV10's value), and agree on the sign."}, "rates": {"about": "log₁₀ of the passages a second of an atom at the upper landing, by Arrhenius's law with an assumed, and not calculated, attempt frequency of 10¹³ per second. It leaves out getting away on the far side, and the atom's leaving by easier ways.", "at_100_C": {"r²SCAN+rVV10": -25.2, "HSE06+rVV10": -24.8, "rev-vdW-DF2": -25.6, "RPBE": -26.8, "spread_in_decades": 2.0}, "at_400_C": {"r²SCAN+rVV10": -8.2, "HSE06+rVV10": -8.0, "rev-vdW-DF2": -8.4, "RPBE": -9.1, "spread_in_decades": 1.1}}, "landing_from_above": {"height_A": 1.57, "nearest_neighbours_A": {"C": [2.23, 2.23, 2.28, 2.28, 2.39, 2.44, 2.44]}, "guest_hirshfeld_moment_muB": 0.0, "guest_bader_charge_e": 0.92, "largest_move_of_a_sheet_atom_A": 0.03, "cell_moment_muB": {"r²SCAN+rVV10": 0.0, "HSE06+rVV10": 0.0, "rev-vdW-DF2": 0.0, "RPBE": 0.0}, "work_function_of_the_upper_face_eV": 4.12}, "top_of_the_path": {"height_A": 0.0, "nearest_neighbours_A": {"C": [1.68, 1.68, 1.76, 1.76, 1.85, 1.87, 1.88]}, "guest_hirshfeld_moment_muB": 0.0, "guest_bader_charge_e": 0.84, "largest_move_of_a_sheet_atom_A": 0.11, "cell_moment_muB": {"r²SCAN+rVV10": 0.0, "HSE06+rVV10": 0.0, "rev-vdW-DF2": 0.0, "RPBE": 0.0}, "work_function_of_the_upper_face_eV": 4.69, "energy_of_bending_the_sheet_alone_eV": 0.7}, "path": {"about": "From above to below, in r²SCAN+rVV10, without the finer mesh. Energies count from the landing from above, and the images' include the smearing's entropy.", "steps": [{"minimum_eV": 0.0, "height_A": 1.57, "nearest_neighbours_A": {"C": [2.23, 2.23, 2.28, 2.28, 2.39, 2.44, 2.44]}}, {"hop": "climbed", "top_eV": 2.81, "images_height_A": [1.57, 0.93, 0.0, -0.59, -1.24, -1.57], "images_eV": [0.03, 0.83, 2.81, 1.78, 0.22, 0.01], "images_cell_moment_muB": [0, 0, 0, 0, 0, 0]}, {"minimum_eV": 0.0, "height_A": -1.57, "nearest_neighbours_A": {"C": [2.23, 2.23, 2.28, 2.28, 2.39, 2.44, 2.44]}}], "crosses_this_far_from_the_axis_A": 1.8}, "structures": {"about": "Cartesian positions in Å, from r²SCAN+rVV10, of the guest and of 24 of the sheet's atoms about its way.", "cell": [[14.728, 0.0, 0.0], [-7.364, 12.755, 0.0], [0.0, 0.0, 14.0]], "empty": ["C -0.17 2.70 0.00", "C 2.36 -2.65 0.00", "C 3.62 -3.43 0.00", "C 2.42 -1.20 0.00", "C 2.42 1.20 0.00", "C 3.75 0.69 0.00", "C 1.12 3.37 0.00", "C 2.36 2.65 0.00", "C 3.75 -0.70 0.00", "C 4.96 -1.40 0.00", "C -3.47 0.72 0.00", "C -1.26 -5.00 0.00", "C -2.48 -2.90 0.00", "C -1.27 -3.59 0.00", "C -3.48 -0.72 0.00", "C -2.25 -1.50 0.00", "C -2.25 1.50 0.00", "C 1.16 -4.84 0.00", "C -0.17 -2.70 0.00", "C 1.12 -3.37 0.00", "C 0.00 0.00 0.00", "C 1.49 0.00 0.00", "C -0.74 1.29 0.00", "C -0.74 -1.29 0.00"], "landing_from_above": ["Li 0.88 -1.53 1.57", "C -0.17 2.70 -0.01", "C 2.37 -2.66 -0.01", "C 3.62 -3.43 0.00", "C 2.43 -1.20 -0.01", "C 2.43 1.21 0.01", "C 3.75 0.70 0.01", "C 1.12 3.37 0.00", "C 2.36 2.66 0.01", "C 3.75 -0.69 0.01", "C 4.96 -1.40 0.01", "C -3.48 0.72 0.00", "C -1.27 -5.00 0.01", "C -2.48 -2.90 0.01", "C -1.28 -3.60 0.01", "C -3.48 -0.72 0.01", "C -2.26 -1.50 0.01", "C -2.26 1.50 -0.01", "C 1.16 -4.85 0.00", "C -0.18 -2.70 -0.01", "C 1.12 -3.38 -0.01", "C -0.01 0.02 -0.02", "C 1.49 0.01 0.00", "C -0.75 1.29 -0.01", "C -0.75 -1.29 0.00"], "top_of_the_path": ["Li 0.89 -1.55 0.00", "C -0.17 2.70 0.00", "C 2.40 -2.66 0.00", "C 3.63 -3.44 0.00", "C 2.54 -1.18 0.00", "C 2.46 1.23 0.00", "C 3.79 0.72 0.00", "C 1.12 3.38 0.00", "C 2.38 2.68 0.00", "C 3.81 -0.67 0.00", "C 5.00 -1.40 0.00", "C -3.48 0.72 0.00", "C -1.29 -5.03 0.00", "C -2.52 -2.92 0.00", "C -1.33 -3.63 0.00", "C -3.50 -0.72 0.00", "C -2.30 -1.51 0.00", "C -2.27 1.50 0.00", "C 1.16 -4.86 0.00", "C -0.25 -2.78 0.00", "C 1.11 -3.41 0.00", "C -0.03 0.06 0.00", "C 1.53 0.10 0.00", "C -0.75 1.31 0.00", "C -0.84 -1.28 0.00"]}, "run_times": ["relaxation with r²SCAN+rVV10 in our DFT code (2 atoms): 4 s on 8 vCPUs (AMD EPYC).", "starting structures, relaxed by the learned potential PET-MAD-S 1.6 (70 atoms): 69 s on 4 vCPUs (AMD EPYC).", "r²SCAN+rVV10 relaxations in our DFT code, with searches for lower electronic states, 8 runs (70 to 71 atoms): 52 to 191 s each on 16 vCPUs (AMD EPYC, Intel Xeon).", "a search for resting places and paths, by the learned potential PET-MAD-S 1.6 (71 atoms): 207 s on 8 vCPUs (Intel Xeon).", "r²SCAN+rVV10 climbing elastic band in our DFT code, with a search for lower electronic states at its top (71 atoms): 186 s on 16 vCPUs (AMD EPYC).", "single points in our DFT code, with searches for lower electronic states, by r²SCAN+rVV10, rev-vdW-DF2, RPBE, 5 runs (1 to 71 atoms): 26 to 1,251 s each on 16 vCPUs (AMD EPYC, Intel Xeon, Intel Xeon Platinum 8488C).", "HSE06+rVV10 single point in our DFT code, started from r²SCAN+rVV10's, with searches for lower electronic states, 4 runs (1 to 71 atoms): 13 to 26 s each on one H200.", "single points in our DFT code, with searches for lower electronic states, by r²SCAN+rVV10 (70 atoms): 122 s on 16 vCPUs (Intel Xeon).", "r²SCAN+rVV10 relaxation of the solid metal in our DFT code (1 atoms): 7 s on 8 vCPUs (AMD EPYC)."]}